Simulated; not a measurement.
{"formula": "BaRh4Sn6", "space_group": "I-42m", "property": "plasma frequency and Fermi velocity", "method": {"name": "r²SCAN", "program": "The DFT code and BoltzTraP2 26.3.1", "known_error": "In our tests on 28 metals, its plasma frequencies missed the measured ones by 13% in the median and were mostly too high, most of all in the magnets Fe and FeSn, at 1.7 and 2.6 times the measured."}, "notes": ["BoltzTraP2 interpolated the bands from 102 irreducible k-points. The sums over the Fermi surface are at 300 K, without spin–orbit coupling. The plasma frequency is Drude's, unscreened. All electrons are taken to have one mean free path λ, which isn't calculated. Correlations that make electrons heavier are left out."], "structure": {"cell": {"a": 7.083, "c": 9.674}, "sites": [["Ba", "2a", 0, 0, 0], ["Rh", "8i", 0.1728, 0.1728, 0.4152], ["Sn", "4c", 0, 0.5, 0], ["Sn", "8i", 0.1762, 0.1762, 0.6962]], "relaxed_in": "r²SCAN", "starting_structure": "a calculated one from the Open Quantum Materials Database"}, "values": {"plasma_frequency_eV": 2.73, "rms_fermi_velocity_1e5_m_per_s": 4.57, "resistivity_times_mean_free_path_1e-16_ohm_m2": 33.1, "lowest_plasma_frequency_eV": 1.75, "highest_plasma_frequency_eV": 3.11, "resistivity_times_mean_free_path_along_best_axis_1e-16_ohm_m2": 26.7, "resistivity_times_mean_free_path_along_worst_axis_1e-16_ohm_m2": 63.9}, "ground_state": {"method": "r²SCAN", "program": "dft", "energy_above_hull_meV_per_atom": 0, "magnetic_order": "none"}, "notes_on_the_results": {"notes": ["The plasma frequency is 3.11 eV in the ab plane and 1.75 along c, with a root mean square of 2.73. On their own k-mesh, these sums have 0.30 states per eV and atom at the Fermi level.", "The resistivity times λ is 26.7 × 10⁻¹⁶ Ω m² in the ab plane and 63.9 along c, with a harmonic mean of 33.1."]}, "run_times": {"this_property": ["r²SCAN single point with band energies (11 atoms, 192 k-points, bands at 40 k-points): 36 s on 4 vCPUs (AMD EPYC).", "r²SCAN single point with band energies, 2 runs (11 atoms, 192 k-points): 16 s (bands at 102 k-points) and 43 s (bands at 320 k-points) on 16 vCPUs (AMD EPYC).", "BoltzTraP2, band interpolation and Boltzmann transport, 2 runs (11 atoms, 3 bands): 3 s (40 irreducible k-points) and 3 s (102 irreducible k-points) on 4 vCPUs (AMD EPYC).", "Together these used 19 vCPU-minutes."]}}